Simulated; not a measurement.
{"series": "Ru(CO)2*, on the clean faces of conductors", "what_changes": "the face", "about": "These values are gathered from the members' own records, and the series may have further members that aren't given here. A pair of members is compared in the methods that have both. The methods disagree on it if two put it in opposite orders, each by more than any stated margin, and it's otherwise too close to tell if one is within that margin. Signs are counted likewise. A percentage is null where the mean size is within the margin. Agreement between methods doesn't show that they're right.", "quantities": [{"quantity": "the energy of Ru(solid) + 2 CH4(g) + 2 H2O(g) → Ru(CO)2* + 6 H2(g), in eV", "methods_and_checks": ["Plane-wave PAW DFT. rev-vdW-DF2 made the structures and vibrations, from starts that learned potentials proposed, and r²SCAN+rVV10, optB88-vdW and RPBE are single points on those structures. optB88-vdW is close kin to rev-vdW-DF2, so their agreement shows little, and RPBE has no dispersion, so it binds large fragments too weakly. A star marks what is adsorbed. Each fragment is alone in its cell on a clean face, where a film that grows is crowded and rough. Energies are electronic, with no zero-point energy unless they say so. Against 9 binding energies of H, O and small molecules on Ru, Rh and Ir, derived from measurements, the mean absolute error was 0.33 eV (29% of the mean size) in rev-vdW-DF2, 0.49 (43%) in r²SCAN+rVV10, 0.33 (29%) in optB88-vdW and 0.29 (25%) in RPBE. In rev-vdW-DF2, all of them were too strong. RPBE's error is mostly that of NH₃ and two alkanes, which it binds too weakly or not at all. In rev-vdW-DF2, 7 differences between them of over 0.2 eV (0.61 on average) were 25% off, and 100% had the right sign. So rev-vdW-DF2 missed our pass mark (0.2 eV and 25%, with differences under 50% off and 85% right in sign). Trends between faces are barely tested. No measured case had a halogen, a precursor or a large ligand, or was on Mo or a compound. In all 26 whole reactions that were checked against tabulated enthalpies (of metal halides, carbonyls and RuO₄), all four methods put the way from the gaseous precursor to the film too far uphill, by a mean 1.6 to 1.9 eV a molecule (47% to 57% of the mean size). Their spread doesn't show this error, and how it's shared among the steps is unknown."], "members": [{"member": "CsCl-type RuSi(110)", "rev-vdW-DF2": 3.13, "r²SCAN+rVV10": 3.47, "optB88-vdW": 2.93, "RPBE": 3.7}, {"member": "Ru(0001)", "note": "It has a ligand that touches its Ru only by another atom than the usual C, which is 2.55 Å away.", "rev-vdW-DF2": 2.8, "r²SCAN+rVV10": 3.03, "optB88-vdW": 2.7, "RPBE": 3.82}, {"member": "Ru(10-11)", "rev-vdW-DF2": 2.07, "r²SCAN+rVV10": 2.24, "optB88-vdW": 2.04, "RPBE": 3.13}, {"member": "Ru(10-15)", "rev-vdW-DF2": 1.87, "r²SCAN+rVV10": 2.16, "optB88-vdW": 1.76, "RPBE": 2.65}, {"member": "RuAl(100)", "rev-vdW-DF2": 2.45, "r²SCAN+rVV10": 3.11, "optB88-vdW": 2.16, "RPBE": 2.64}, {"member": "RuAl(110)", "rev-vdW-DF2": 2.63, "r²SCAN+rVV10": 2.82, "optB88-vdW": 2.55, "RPBE": 3.53}], "agreement": {"margin": 0.05, "all methods but RPBE": {"on_each_member's_sign": {"agree": 6, "disagree": 0}, "on_each_pair's_order": {"agree": 13, "disagree": 2}}, "all methods": {"on_each_member's_sign": {"agree": 6, "disagree": 0}, "on_each_pair's_order": {"agree": 10, "disagree": 4, "too_close_to_tell": 1}}, "r²SCAN+rVV10 against rev-vdW-DF2": {"on_each_member's_sign": {"agree": 6, "disagree": 0}, "on_each_pair's_order": {"agree": 13, "disagree": 2}, "mean_difference": 0.313, "mean_absolute_difference_as_percent_of_the_mean_size": 12.6, "mean_absolute_difference_in_changes_between_members_as_percent_of_their_mean_size": 34.1}, "optB88-vdW against rev-vdW-DF2": {"on_each_member's_sign": {"agree": 6, "disagree": 0}, "on_each_pair's_order": {"agree": 15, "disagree": 0}, "mean_difference": -0.135, "mean_absolute_difference_as_percent_of_the_mean_size": 5.4, "mean_absolute_difference_in_changes_between_members_as_percent_of_their_mean_size": 19.3}, "RPBE against rev-vdW-DF2": {"on_each_member's_sign": {"agree": 6, "disagree": 0}, "on_each_pair's_order": {"agree": 12, "disagree": 2, "too_close_to_tell": 1}, "mean_difference": 0.753, "mean_absolute_difference_as_percent_of_the_mean_size": 30.2, "mean_absolute_difference_in_changes_between_members_as_percent_of_their_mean_size": 67.1}}}]}